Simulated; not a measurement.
{"formula": "La6Sn2GeTe3", "space_group": "C2/m", "property": "Mössbauer parameters", "of": {"nucleus": "119Sn"}, "method": {"name": "r²SCAN+rVV10", "program": "dft", "known_error": "In our tests its isomer shifts missed 27 measured ones by 0.12 mm/s on average, and its splittings were typically a quarter off, and too large for tin(II)."}, "notes": ["The parameters are for atoms at rest. Velocities are for the γ ray of 23.87 keV. The splitting has the sign of eQVzz, for the excited level's tabulated quadrupole moment Q of −132 mb (Stone, IAEA, INDC(NDS)-0833, 2021).", "The isomer shift is against CaSnO₃ or SnO₂, from the density at the nucleus by a straight line that is fitted to the measured shifts of 27 sites. How well it ranks similar crystals hasn't been tested.", "Spin–orbit coupling is left out, which can move the gradients at and beside Sn and Te. In our tests it moved some heavy elements' by next to nothing, and Bi's in Bi₂Se₃ by over half."], "values": {"sites": {"Sn": {"isomer_shift_mm_per_s": 2.0, "quadrupole_splitting_mm_per_s": 0.12, "Vzz_1e21_V_per_m2": -1.47, "asymmetry": 0.33, "Vzz_axis": "at 34° to its shortest bond (to La)"}}}, "structure": {"cell": {"a": 20.04, "b": 4.57, "c": 9.221, "beta": 103.6}, "sites": [["La", "4i", 0.1592, 0, 0.0858], ["La", "4i", 0.1686, 0, 0.5774], ["La", "4i", 0.4982, 0, 0.7685], ["Sn", "4i", 0.3338, 0, 0.6677], ["Ge", "2a", 0, 0, 0], ["Te", "2c", 0, 0, 0.5], ["Te", "4i", 0.332, 0, 0.1657]], "relaxed_in": "r²SCAN+rVV10", "starting_structure": "a calculated one from the Alexandria database"}, "ground_state": {"method": "r²SCAN+rVV10", "program": "dft", "energy_above_hull_meV_per_atom": 28, "magnetic_order": "none"}, "notes_on_the_results": {"notes": ["At Sn, a coarser mesh of k-points changes the quadrupole splitting by 0.02 mm/s.", "By Löwdin's projections, Sn's valence shell holds 1.40 s and 3.23 p electrons, of which the p orbital along the axis of Vzz holds 1.07 electrons, and the two across it 1.08 each on average. These counts move charge from anions to cations, so they compare only between sites with like neighbours, and to about 0.03 electron. In our tests an imbalance of under 0.2 electron followed the gradient poorly. In a few test crystals an s electron was worth about +3.6 mm/s of shift, and a p electron −0.4."]}, "run_times": {"this_property": ["r²SCAN+rVV10 single point with electric field gradients, 2 runs (12 atoms): 22 s (240 k-points) and 38 s (525 k-points) on 16 vCPUs (AMD EPYC).", "r²SCAN+rVV10 single point (12 atoms, 240 k-points): 39 s on 16 vCPUs (AMD EPYC).", "Together these used 26 vCPU-minutes."]}}